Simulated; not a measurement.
{"formula": "NdFe4P12", "space_group": "Im-3", "property": "optical response and colour of a metal", "method": {"name": "r²SCAN", "program": "our DFT code", "known_error": "In our tests on 21 metals, its reflectance near 633 nm missed the measured one by 4 percentage points in the median, but by 19 to 28 in copper, TiN and AuAl₂, and in an earlier test by 38 in VN."}, "notes": ["The spectrum is that of independent particles, without local fields or spin–orbit coupling. The free electrons' damping isn't calculated, but taken as 0.1 eV. The transitions between bands are smeared by 0.1 eV, and their lifetimes, which would smooth peaks and dips, are left out.", "A reflectance is a flat surface's at normal incidence, and the colour is that of its mirror reflection in daylight. They and ε are means over polarisations. The film is free-standing and has that mean ε, and the sunlight is AM1.5G. The sphere is far smaller than the wavelength, and a value for a range is a mean over photon energy.", "The 4f electrons of Nd are held in the core, so every transition from or to them is missing.", "The lowest plasmon is taken as the first energy at which ε₁ rises through zero with an ε₂ under 2, or under 5 if that zero is sharp. The strongest peak of energy loss can lie far higher. Over 8 eV ε₁ often grazes zero, so the plasmon can be many eV wide, and another zero could have counted. Its energy hasn't been tested against measurement.", "The remaining notes are on the crystal's structure and ground state.", "Nd is calculated as trivalent, with its 4f electrons held in the core, so their moment and levels are left out. Its PAW file is pslibrary's, regenerated with an added f projector that was set by agreement with VASP.", "r²SCAN puts the magnetic metals Cr, Fe and Co too low in energy beside many of their compounds, so one that has been made can seem unstable, most of all where that element is among its competing phases."], "structure": {"cell": {"a": 7.788}, "sites": [["Nd", "2a", 0, 0, 0], ["Fe", "8c", 0.25, 0.25, 0.25], ["P", "24g", 0, 0.1508, 0.3533]], "relaxed_in": "r²SCAN", "starting_structure": "a measured one from the Crystallography Open Database"}, "values": {"unscreened_plasma_energy_of_free_electrons_eV": 1.57, "lowest_plasmon_eV": 20.45, "interband_onset_eV": null, "reflectance_percent": {"450 nm": 46, "550 nm": 46, "633 nm": 48, "650 nm": 48}, "permittivity_at_633_nm": {"ε1": 24, "ε2": 14}, "interband_ε2": {"0.5 eV": 16, "0.75 eV": 4.9, "1 eV": 3.7, "1.25 eV": 1.6, "1.5 eV": 2.9, "2 eV": 14, "3 eV": 17, "5 eV": 19}, "colour_CIELAB": {"L*": 74, "a*": 1, "b*": 1, "C*": 2}, "sunlight_absorbed_by_an_opaque_piece_percent": 57, "daylight_through_a_10_nm_film_percent": 23, "absorption_of_a_small_sphere_in_water_um2_per_um3": {"400 to 700 nm": 5.1, "700 to 1350 nm": 0.86}, "mean_interband_ε2_from_800_to_2500_nm": 4.5}, "ground_state": {"method": "r²SCAN", "program": "our DFT code", "energy_above_hull_meV_per_atom": 15, "magnetic_order_without_4f_moments": "none"}, "notes_on_the_results": {"notes": ["The mean ε₁ first rises through zero at 0.23 eV, but with an ε₂ of 39 that is too damped to count as a plasmon. The lowest zero that is sharp, or has little loss, is the plasmon at 20.45 eV.", "Up to 8 eV, the mean ε₂ of the transitions between bands has a local peak of 27 at 4.3 eV. It is already over 1 at 0.3 eV, the lowest energy that is looked at, so no onset is given. A clear window, in which it stays under 1 just above the plasmon, is looked for only where the plasmon lies under 5 eV.", "Between 0.5 and 5 eV, a small sphere of it in water absorbs with its most prominent peak at 0.60 eV, where its cross-section for each volume is 3.5 μm² per μm³ and ε is 5.4 + 11i. By 5 eV that cross-section has risen further, to 28. The sphere's plasmon needs ε₁ near −3.5 and a small ε₂."]}, "run_times": {"this_property": ["Our DFT code, r²SCAN single point with independent-particle optics (17 atoms, 256 k-points, 99 empty bands): 11 min on 4 vCPUs (AMD EPYC)."]}}